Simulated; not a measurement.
{"formula": "GdIr2", "space_group": "Fd-3m", "property": "relaxed structure and ground state", "method": {"name": "PBEsol", "program": "VASP 6.6.1", "in_general": "The crystal is relaxed with density functional theory in VASP, a plane-wave PAW code, using PBEsol, a GGA functional, with spin. DFT starts from a learned potential's guess (PET-MAD or PET-OMat) where that lies near the starting structure, and from the starting structure too where the guess goes far. A few collinear magnetic orders are tried wherever a moment survives, and the relaxation keeps the starting symmetry unless such an order lowers it. All this is at 0 K, for perfectly ordered crystals, without zero-point energy, spin–orbit coupling, a Hubbard U or long-range dispersion forces. VASP gives the energies, forces and stresses, and our own optimiser moves the atoms and the cell, with the stress corrected for the finite cutoff."}, "structure": {"origin_choice": 2, "cell": {"a": 7.512}, "sites": [["Gd", "8a", 0.125, 0.125, 0.125], ["Ir", "16d", 0.5, 0.5, 0.5]], "relaxed_in": "PBEsol", "starting_structure": "a measured one from the Crystallography Open Database", "before_relaxation": {"space_group": "Fd-3m", "origin_choice": 2, "cell": {"a": 7.55}, "sites": [["Gd", "8a", 0.125, 0.125, 0.125], ["Ir", "16d", 0.5, 0.5, 0.5]]}}, "values": {"volume_Å3_per_atom": 17.66, "density_g_per_cm3": 16.98, "formation_energy_eV_per_atom": -0.767, "band_gap_eV": 0.0, "magnetic_order": "ferromagnetic", "net_spin_moment_μB_per_formula_unit": 7.02, "largest_atomic_spin_moment_μB": 6.97}, "measured": ["Measured at an unlisted temperature: a = 7.550 Å (Compton and Matthias, Acta Crystallographica 12, 651, 1959; COD 2310173). The relaxed volume is 1.5% smaller."], "notes_on_the_results": {"notes": ["Relaxed GdIr₂: space group Fd-3m, 6 atoms in the primitive cell, 17.66 Å³ per atom, 16.98 g/cm³", "Neighbours: Gd has 12 Ir at 3.11 Å and 4 Gd at 3.25 Å. Ir has 6 Ir at 2.66 Å and 6 Gd at 3.11 Å [icosahedron].", "Formation energy: −0.767 eV per atom, from hcp Gd (space group P6_3/mmc, antiferromagnetic in PBEsol, unlike the real metal) and fcc Ir (space group Fm-3m).", "Magnetism: ferromagnetic, with a net moment of 7.02 μB per formula unit (μ₀M = 1.545 T). The moments within atomic spheres, whose radii are about 0.4 of each atom's shortest bond and so grow with it, are Gd 6.97, Ir −0.03 μB.", "This is the lowest state found from five collinear starts. On the structure relaxed from parallel spins, rougher runs with fewer k-points give the states these energies in meV per Gd, by the share of Gd–Gd pairs that are opposed: parallel, 0; 3/4 at 3.25 Å, +5.7; half at 3.25 Å, +6.5; 1/4 at 3.25 Å, +7.5; all at 3.25 Å, +9.6. With the full k-points, and relaxed only where that promised a gain, the best other state lies 5.7 meV per Gd higher.", "Band gap (PBEsol): none, so it is a metal. The density of states at the Fermi level, averaged over about 0.1 eV, is 0.47 per eV per atom. Its spin polarisation is 6%, in favour of the majority spin."]}, "run_times": {"this_calculation": ["VASP, PBEsol single point, 9 runs (spin-polarised): from 19 s (6 atoms, 4×4×4 k-mesh, light settings) to 7.8 min (12 atoms, 256 k-points) on 16 vCPUs, summing to 21 min.", "The learned potential PET-OMat, finite-difference Hessian to precondition DFT's relaxation (6 atoms): 9 s on 4 vCPUs (AMD EPYC).", "VASP, PBEsol relaxation (6 atoms, 6×6×6 k-mesh, spin-polarised, 3 steps): 2.2 min on 16 vCPUs (AMD EPYC).", "VASP, PBEsol single point with band energies (6 atoms, 8×8×8 k-mesh, bands at 45 k-points, spin-polarised): 2.1 min on 16 vCPUs (AMD EPYC).", "Together these used 6.8 vCPU-hours."]}}